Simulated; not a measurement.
{"formula": "Sr3Sc2In9", "space_group": "Immm", "property": "optical response and colour of a metal", "method": {"name": "r²SCAN", "program": "dft", "known_error": "In our tests on 21 metals, its reflectance near 633 nm missed the measured one by 4 percentage points in the median, but by 19 to 28 in copper, TiN and AuAl₂, and in an earlier test by 38 in VN."}, "notes": ["The spectrum is that of independent particles, without local fields or spin–orbit coupling. The free electrons' damping isn't calculated, but taken as 0.1 eV. The transitions between bands are smeared by 0.1 eV, and their lifetimes, which would smooth peaks and dips, are left out.", "A reflectance is a flat surface's at normal incidence, and the colour is that of its mirror reflection in daylight. They and ε are means over polarisations. The film is free-standing and has that mean ε, and the sunlight is AM1.5G. The sphere is far smaller than the wavelength, and a value for a range is a mean over photon energy. The dip is the lowest clear local minimum from 390 to 750 nm, and its place is only rough.", "The lowest plasmon is taken as the first energy at which ε₁ rises through zero with an ε₂ under 2, or under 5 if that zero is sharp. The strongest peak of energy loss can lie far higher. Over 8 eV ε₁ often grazes zero, so the plasmon can be many eV wide, and another zero could have counted. Its energy hasn't been tested against measurement."], "structure": {"cell": {"a": 4.792, "b": 11.042, "c": 14.622}, "sites": [["Sr", "2a", 0, 0, 0], ["Sr", "4i", 0, 0, 0.2978], ["Sc", "4h", 0, 0.1825, 0.5], ["In", "2d", 0.5, 0, 0.5], ["In", "8l", 0, 0.284, 0.1357], ["In", "8l", 0, 0.3632, 0.3398]], "relaxed_in": "r²SCAN", "starting_structure": "a calculated one from the Alexandria database"}, "values": {"unscreened_plasma_energy_of_free_electrons_eV": 2.78, "least_unscreened_plasma_energy_over_polarisations_eV": 2.63, "polarisation_of_plasmon_and_onset": "along c", "lowest_plasmon_eV": 11.34, "interband_onset_eV": null, "reflectance_percent": {"450 nm": 56, "550 nm": 56, "633 nm": 56, "650 nm": 56}, "permittivity_at_633_nm": {"ε1": 1.4, "ε2": 24}, "dip_in_reflectance": {"wavelength_nm": 490, "reflectance_percent": 52}, "interband_ε2": {"0.5 eV": 52, "0.75 eV": 25, "1 eV": 25, "1.25 eV": 28, "1.5 eV": 25, "2 eV": 24, "3 eV": 15, "5 eV": 5.0}, "colour_CIELAB": {"L*": 79, "a*": 2, "b*": 0, "C*": 2}, "sunlight_absorbed_by_an_opaque_piece_percent": 43, "daylight_through_a_10_nm_film_percent": 21, "width_of_hyperbolic_range_eV": 0.0, "absorption_of_a_small_sphere_in_water_um2_per_um3": {"400 to 700 nm": 14, "700 to 1350 nm": 4.8}, "mean_interband_ε2_from_800_to_2500_nm": 28}, "ground_state": {"method": "r²SCAN", "program": "dft", "energy_above_hull_meV_per_atom": 71, "magnetic_order": "none"}, "notes_on_the_results": {"notes": ["The free electrons' plasma energy is 2.78 eV (2.6 along a, 2.8 along b and 2.9 along c). The plasmon is given for light polarised along c, where the crystal conducts best. That polarisation's ε₁ first rises through zero at 0.86 eV, but with an ε₂ of 20 that is too damped to count as a plasmon. The lowest zero that is sharp, or has little loss, is the plasmon at 11.34 eV.", "For light polarised along c, the ε₂ of the transitions between bands is already over 1 at 0.3 eV, the lowest energy that is looked at, so no onset is given. A clear window, in which it stays under 1 just above the plasmon, is looked for only where the plasmon lies under 5 eV.", "At 633 nm, by axis, ε is 4.3 + 28i along a, 1.7 + 23i along b and −1.7 + 21i along c. Depending on the polarisation, it reflects 57% along a, 55% along b and 56% along c, a contrast of 3 points by the unrounded values.", "The absorption of a small sphere of it in water has no strong, clear peak between 0.5 and 5 eV, but rises to 105 μm² per μm³ by 5 eV. The sphere's plasmon needs ε₁ near −3.5 and a small ε₂.", "From 1.42 eV to 2.08 eV, ε₁ is negative for one polarisation and positive for another, and that is the widest of several such stretches. But to count as hyperbolic it has to be larger in size than ε₂ in both, and no such range is 0.05 eV wide. Within that stretch it comes nearest at 1.84 eV, where ε is 9.4 + 28i along a, 2.7 + 21i along b and −2.9 + 23i along c."]}, "run_times": {"this_property": ["r²SCAN single point with independent-particle optics (14 atoms, 160 k-points, 80-point k-mesh for the optics, 217 bands, k·p interpolation between the k-points): 5.1 min on 4 vCPUs (Intel Xeon)."]}}